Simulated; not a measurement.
{"formula": "KGeTaS5", "space_group": "P-1", "property": "elastic stiffness", "method": {"name": "r²SCAN, from the stresses under strains of about 1% with the atoms relaxed, at 0 K", "program": "dft", "known_error": "In our tests of r²SCAN on semiconductors and insulators without moments, the bulk modulus was typically 6% from the measured one (167 crystals), and the shear modulus 4%, mostly too high (57)."}, "notes": ["The constants are the independent ones, in Voigt's notation, with x along a and y in the plane of a and b.", "The first three moduli are a polycrystal's, as Hill's means of Reuss's and Voigt's bounds, and they give the sound speeds and the Debye temperature. The hydrostatic bulk modulus is a single crystal's, in the limit of zero pressure. The minimum conductivity is Cahill's estimate of what vibrations alone would carry in the same solid fully disordered, at high temperature, and isn't the crystal's.", "An elastically stable crystal can still have unstable vibrations.", "The values leave out spin–orbit coupling.", "The remaining notes are on the crystal's structure and ground state.", "The gap in r²SCAN is typically 20 to 30% too narrow, by our tests."], "caution": "Some of these results are doubtful; see the notes after them.", "values": {"bulk_modulus_GPa": 19.4, "shear_modulus_GPa": 11.3, "young_modulus_GPa": 28.4, "poisson_ratio": 0.26, "elastically_stable": true, "elastic_constants_GPa": {"C11": 20.3, "C12": 11.6, "C13": 17.0, "C22": 72.0, "C23": 11.1, "C33": 37.8, "C44": 10.9, "C55": 17.9, "C66": 12.5, "C14": 2.1, "C15": -5.7, "C16": -2.0, "C24": 2.6, "C25": -3.2, "C26": 14.9, "C34": 4.1, "C35": -13.8, "C36": -1.6, "C45": -0.4, "C46": -2.2, "C56": 0.1}, "density_g_per_cm3": 3.71, "hydrostatic_bulk_modulus_GPa": 15.6, "bulk_modulus_bounds_GPa": [15.6, 23.3], "shear_modulus_bounds_GPa": [8.3, 14.3], "universal_anisotropy_index": 4.1, "bulk_over_shear_modulus": 1.72, "young_moduli_along_x_y_z_GPa": [11.1, 42.9, 18.0], "linear_compressibilities_along_x_y_z_per_TPa": [38.6, 7.22, 18.6], "longitudinal_sound_speed_km_per_s": 3.05, "transverse_sound_speed_km_per_s": 1.74, "mean_sound_speed_km_per_s": 1.94, "debye_temperature_K": 196, "minimum_lattice_thermal_conductivity_W_per_m_K": 0.42}, "structure": {"cell": {"a": 7.081, "b": 7.014, "c": 9.027, "alpha": 80.05, "beta": 70.37, "gamma": 74.5}, "sites": [["K", "2i", 0.126, 0.4199, 0.2002], ["Ge", "2i", 0.205, 0.9857, 0.8759], ["Ta", "2i", 0.4725, 0.76, 0.4939], ["S", "2i", 0.1168, 0.9477, 0.1422], ["S", "2i", 0.2521, 0.0677, 0.4979], ["S", "2i", 0.2644, 0.5687, 0.4709], ["S", "2i", 0.3479, 0.2416, 0.7966], ["S", "2i", 0.3932, 0.7016, 0.7884]], "relaxed_in": "r²SCAN", "starting_structure": "a calculated one from the Materials Cloud three-dimensional crystals database, as copied in the data set Massive Atomic Diversity"}, "ground_state": {"method": "r²SCAN", "program": "dft", "energy_above_hull_meV_per_atom": 0, "magnetic_order": "none"}, "notes_on_the_results": {"notes": ["The crystal is so anisotropic that its polycrystal's moduli are only a rough guide."]}, "run_times": {"this_property": ["r²SCAN relaxation in a fixed cell for the elastic constants, 13 runs (16 atoms, 48 k-points): from 18 s (5 steps) to 34 s (7 steps) on 16 vCPUs (AMD EPYC), summing to 5.6 min."]}}